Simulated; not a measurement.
{"formula": "RbNa3Ca4Cl12", "space_group": "Im-3", "property": "effective masses", "method": {"name": "r²SCAN+rVV10 without spin–orbit coupling or phonons, as the bare bands' conductivity masses, averaged over each edge's carriers at 300 K", "program": "The DFT code and BoltzTraP2 26.3.1", "known_error": "We have no test on bands as narrow as its holes', whose masses depend strongly on the functional, and whose real carriers often hop as small polarons, while in our tests the electrons' masses of 12 semiconductors were 8% off HSE06's."}, "notes": ["The distance to the next band is the least at one k-point, among the states within 0.1 eV of the edge.", "Spin–orbit coupling splits a degenerate valence top, and in our tests on nine cubic crystals made the holes' density-of-states mass 1.8 times lighter.", "The remaining notes are on the crystal's structure and ground state.", "The gap of a halide in r²SCAN+rVV10 is typically 25 to 35% too narrow, by our tests."], "structure": {"cell": {"a": 10.226}, "sites": [["Rb", "2a", 0, 0, 0], ["Na", "6b", 0, 0.5, 0.5], ["Ca", "8c", 0.25, 0.25, 0.25], ["Cl", "24g", 0, 0.1818, 0.3045]], "relaxed_in": "r²SCAN+rVV10", "starting_structure": "a calculated one from the Alexandria database"}, "values": {"electron_mass_mₑ": 0.44, "electron_density_of_states_mass_mₑ": 0.43, "effective_density_of_conduction_states_at_300_K_per_cm3": 7.1e+18, "conduction_bottom_at": "Γ", "distance_to_the_next_conduction_band_eV": 0.57, "hole_mass_mₑ": 5.7, "hole_density_of_states_mass_mₑ": 11, "effective_density_of_valence_states_at_300_K_per_cm3": 9e+20, "valence_top_at": "H", "distance_to_the_next_valence_band_eV": 0.0}, "ground_state": {"method": "r²SCAN+rVV10", "program": "dft", "energy_above_hull_meV_per_atom": 24, "magnetic_order": "none"}, "notes_on_the_results": {"notes": ["Three bands meet at the valence top, to within 5 meV."]}, "run_times": {"this_property": ["r²SCAN+rVV10 single point with band energies, 5 runs (20 atoms, 3×3×3 k-mesh): from 5 s (bands at 11 k-points) to 46 s (bands at 320 k-points) on 16 vCPUs, summing to 2.0 min.", "r²SCAN+rVV10 single point with band energies (20 atoms, 3×3×3 k-mesh, bands at 2 k-points): 7 s on 4 vCPUs (Intel Xeon).", "BoltzTraP2, band interpolation and Boltzmann transport (20 atoms, 13 bands, 238 irreducible k-points): 6 s on 4 vCPUs (AMD EPYC).", "Together these used 33 vCPU-minutes."]}}